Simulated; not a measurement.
{"material": "amorphous Ge₃₃Sb₂₀Se₄₇", "nominal_atomic_percent": {"Ge": 33.0, "Sb": 20.0, "Se": 47.0}, "how_its_cells_were_made": "A learned potential (a NEP) cooled 6 melts of about 100 atoms (starting temperature 1200 K) at 0.7 K/ps, under 0.3 GPa, and another, PET-MAD, annealed them. VASP, in r²SCAN+rVV10 without spin, then relaxed each glass's atoms and volume at 0 K. The melts were cooled under a load, which was chosen to bring six trial glasses near their measured densities. So fast a quench leaves more disorder than a real glass has, and the composition may really crystallise or unmix.", "cell": "Number 6 of 6. One cell's values scatter about the glass's.", "atoms_in_the_cell": {"Ge": 33, "Sb": 20, "Se": 47}, "structure": {"method": "A learned potential's quench, last relaxed in r²SCAN+rVV10 by our DFT code.", "cubic_cell_side_angstrom": 13.992, "positions_angstrom": {"Ge": [[10.61, 0.73, 5.23], [5.85, 12.29, 10.34], [9.74, 11.02, 12.16], [1.38, 8.97, 8.14], [13.92, 4.16, 3.43], [4.87, 3.39, 3.65], [8.41, 4.32, 9.39], [13.3, 5.33, 11.37], [11.98, 11.22, 5.94], [13.95, 12.76, 9.1], [2.07, 6.31, 4.47], [2.96, 1.86, 6.06], [8.98, 10.16, 1.4], [3.66, 11.29, 3.25], [6.59, 1.16, 6.21], [6.1, 6.0, 12.61], [3.45, 0.33, 9.0], [12.39, 12.86, 13.33], [0.43, 10.62, 6.45], [9.31, 9.22, 5.03], [13.4, 1.19, 8.94], [7.12, 12.73, 7.24], [12.8, 1.24, 1.86], [3.02, 4.85, 12.48], [11.89, 11.24, 9.42], [9.9, 12.37, 2.35], [2.83, 2.99, 1.84], [12.02, 7.25, 12.19], [12.21, 4.42, 9.39], [0.15, 10.72, 2.34], [12.02, 11.71, 3.5], [6.8, 1.61, 10.53], [4.09, 11.16, 13.78]], "Sb": [[7.0, 7.81, 7.71], [1.61, 8.85, 12.42], [2.65, 0.2, 0.99], [10.27, 3.36, 5.88], [9.44, 7.01, 11.5], [3.95, 5.48, 8.86], [7.52, 6.29, 3.36], [11.2, 2.08, 10.2], [3.11, 9.78, 10.13], [5.1, 8.85, 5.76], [7.11, 10.76, 4.8], [8.51, 2.29, 2.26], [6.26, 2.2, 0.39], [7.53, 3.6, 4.62], [1.47, 11.69, 13.21], [13.1, 9.41, 11.13], [0.44, 4.2, 7.82], [10.2, 6.01, 1.12], [6.09, 10.18, 12.16], [13.07, 3.85, 13.56]], "Se": [[7.9, 13.34, 9.6], [10.55, 8.97, 3.06], [6.76, 9.83, 2.39], [10.66, 0.09, 0.78], [7.04, 4.68, 0.66], [9.03, 2.35, 7.93], [1.62, 5.98, 10.86], [1.8, 12.6, 10.72], [10.8, 13.1, 7.05], [11.74, 3.38, 2.8], [13.68, 5.64, 5.24], [4.75, 0.27, 11.29], [10.89, 9.31, 6.79], [8.68, 0.0, 3.84], [4.9, 12.9, 1.31], [2.57, 7.18, 7.13], [6.49, 5.24, 7.73], [3.49, 4.3, 5.51], [13.39, 7.95, 8.95], [1.26, 9.72, 4.38], [10.38, 5.82, 8.67], [13.38, 2.1, 6.7], [12.46, 7.19, 0.55], [8.02, 1.47, 12.66], [9.19, 9.49, 10.44], [1.92, 2.95, 13.32], [10.4, 4.37, 13.08], [1.28, 12.76, 7.07], [4.93, 4.04, 11.29], [3.95, 6.48, 13.87], [8.67, 6.98, 5.67], [10.97, 12.85, 11.15], [4.86, 7.72, 9.93], [4.7, 0.97, 4.38], [1.26, 2.48, 9.75], [4.95, 2.07, 7.87], [12.64, 0.07, 4.1], [8.59, 7.72, 13.9], [4.81, 12.14, 8.11], [1.57, 12.8, 2.96], [3.27, 9.62, 1.45], [5.07, 7.01, 3.96], [1.39, 5.43, 2.06], [12.83, 1.61, 12.27], [11.45, 10.46, 13.72], [7.77, 11.91, 13.19], [1.2, 2.14, 3.53]]}}, "density": {"method": "The volume that VASP's r²SCAN+rVV10 gave after the learned potential's quench.", "known_error": "It was about 4% under the measured density in 32 chalcogenide glasses and films.", "g_per_cm3": 5.18}, "thermal_conductivity": {"method": "Calculated by the harmonic theory of Allen and Feldman, in r²SCAN+rVV10 without spin, by our plane-wave PAW DFT code. That relaxed the cell's atoms again at its volume, to 0.003 eV/Å, and found its force constants by perturbation theory, at 300 eV and Γ. They were interpolated to 4×4×4 wavevectors. The long-ranged forces of the Born charges are left out in this cell, where the filled and empty levels at that k-point, which may be a defect's, lie within 0.5 eV, and the levels there are smeared by 0.05 eV. A mode's diffusivity sums its couplings to the others by the heat flux, and we gave that sum's delta function a Gaussian's standard deviation of 0.39 meV, which is four spacings of the lower half of the modes. The modes have Bose–Einstein statistics, and the structure is frozen at every temperature. Anharmonicity, the long free paths of sound waves, any electrons' heat and a film's interfaces are left out.", "known_error": "It usually reads low, and it failed its check on changes. For about 35 chalcogenide glasses and films at room temperature, it gave a median of about 0.75 of the measured value, and 0.6 to 1.15 for eight in ten. Most bulk selenides read about 0.7, as did Ge₂Sb₂Te₅, the best-measured film, while one laboratory's films and two Te-rich glasses mostly read high. It followed the changes among bulk Ge–Ga–Se glasses, but among like tellurides it did worse than assuming none. Other temperatures are unchecked, and many such glasses soften or crystallise below 600 K.", "cautions": ["Some of these results are doubtful; see the notes after them."], "at_300_k_w_per_m_k": 0.177, "along_x_y_and_z_at_300_k_w_per_m_k": [0.173, 0.184, 0.175], "by_temperature_w_per_m_k": {"100 K": 0.161, "150 K": 0.171, "200 K": 0.174, "250 K": 0.176, "300 K": 0.177, "400 K": 0.178, "500 K": 0.179, "600 K": 0.179}, "notes_on_the_results": {"cautions": ["In this cell, some interpolated modes away from Γ are imaginary, and are left out."]}}, "run_times": ["r²SCAN+rVV10 relaxation, perturbation theory and Allen–Feldman sums in our DFT code (100 atoms): 835 s on 16 vCPUs (AMD EPYC)."]}